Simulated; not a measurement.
{"formula": "Cs3PaU2Se6", "space_group": "C2/m", "property": "magnetic ground state among collinear orders", "method": {"name": "r²SCAN+rVV10", "program": "dft", "known_error": "On compounds of Ce, Yb and the actinides in our tests, it told rightly whether a magnet has a net moment or is an antiferromagnet in 29 of 41, and gave moments to 30 of 43 that have no magnetic order. Its competing phases and elements may have used any of our builds. Put on one zero, their energies agreed within 0.13 meV per atom in nine of ten, but about one magnetic run in fifty ended in another state."}, "notes": ["The moments are spins alone, and a site's is that within a sphere whose radius is about 0.4 of its atom's shortest bond.", "A label such as Se1 counts that element's sites, in the structure's order.", "The values with spin–orbit coupling rest on a further run, with no atom moved and the spins started along c. All the others leave it out. A small change in an actinide's spin doesn't show that the coupling matters little.", "Few compounds of Pa have been made, so a missing competing phase is likelier than usual.", "A partly filled 5f shell has several states in r²SCAN, and a calculation can end in one that is up to 0.1 eV per atom above the lowest, with another gap and another ranking of the magnetic orders.", "The moments on protactinium and uranium are the spins alone, without the orbital moment, which opposes the spin and is usually as large or larger. The real moments on protactinium and uranium, and their order, may be quite different, or they may vanish.", "r²SCAN puts the filled 5f levels of protactinium and uranium too high and the empty ones too low, which can close a gap.", "r²SCAN+rVV10 can give a metal moments that are too large, or that the real one lacks, and can choose the wrong order."], "caution": "Some of these results are doubtful; see the notes after them.", "structure": {"cell": {"a": 7.365, "b": 12.767, "c": 8.784, "beta": 106.25}, "sites": [["Cs", "2a", 0, 0, 0], ["Cs", "4g", 0, 0.3318, 0], ["Pa", "2d", 0, 0.5, 0.5], ["U", "4h", 0, 0.1661, 0.5], ["Se", "4i", 0.2368, 0, 0.6941], ["Se", "8j", 0.2283, 0.3357, 0.6931]], "relaxed_in": "r²SCAN+rVV10", "starting_structure": "a calculated one from the Alexandria database"}, "values": {"magnetic_order": "antiferromagnetic", "kind_of_order_is_decided_in_this_method": true, "net_moment_μB_per_formula_unit": 0.0, "site_moments_μB": {"Pa": [1.25, -1.25], "U": [2.66, -2.66], "Se1": [0.03, -0.03], "Se2": [0.03, -0.03]}, "with_spin_orbit": {"sizes_of_spin_moments_μB": {"Pa": 1.11, "U": 2.52}}, "without_it_on_the_same_k_points": {"sizes_of_spin_moments_μB": {"Pa": 1.26, "U": 2.68}}, "list_of_orders": [{"order": "parallel spins", "energy_meV_per_magnetic_atom": 0}, {"order": "the ground state's order (spins opposed in none of the Pa–U pairs at 4.23 Å, none of the U–U pairs at 4.23 Å, none of the Pa–U pairs at 4.25 Å and all at 8.80 Å)", "energy_meV_per_magnetic_atom": 14.5}, {"order": "spins opposed in half of the Pa–U pairs at 4.23 Å, 2/3 of the U–U pairs at 4.23 Å, none of the Pa–U pairs at 4.25 Å and half at 8.80 Å", "energy_meV_per_magnetic_atom": 18.9}, {"order": "spins opposed in all of the Pa–U pairs at 4.23 Å, 2/3 of the U–U pairs at 4.23 Å, none of the Pa–U pairs at 4.25 Å and none at 8.80 Å", "energy_meV_per_magnetic_atom": 49}]}, "ground_state": {"method": "r²SCAN+rVV10", "program": "dft", "energy_above_hull_meV_per_atom": 0}, "notes_on_the_results": {"notes": ["By their coarse meshes of k-points, the list's energies can be several meV off.", "Spins are parallel out to 8.53 Å, and opposed in all of the Pa–U pairs at 8.78 Å and in all of the Pa–Pa pairs at 8.78 Å. The spins form alternating (001) layers, 8.4 Å apart.", "This is the lowest state found from 14 collinear starts. The list's distances and energies, per Pa or U atom, are from rougher runs with fewer k-points, on the structure relaxed from parallel spins. With the two compared states relaxed and with the full k-points, this state lies 5.2 meV per Pa or U atom below parallel spins. The list leaves out further states, from +20 up."]}}